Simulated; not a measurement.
{"formula": "LaMg2Sb2", "space_group": "I4/mmm", "property": "plasma frequency and Fermi velocity", "method": {"name": "r²SCAN+rVV10", "program": "The DFT code and BoltzTraP2 26.3.1", "known_error": "In our tests on 28 metals, its plasma frequencies missed the measured ones by 13% in the median and were mostly too high, most of all in the magnets Fe and FeSn, at 1.7 and 2.6 times the measured."}, "notes": ["BoltzTraP2 interpolated the bands from 216 irreducible k-points. The sums over the Fermi surface are at 300 K, without spin–orbit coupling. The plasma frequency is Drude's, unscreened. All electrons are taken to have one mean free path λ, which isn't calculated. Correlations that make electrons heavier are left out.", "These are the figures of the magnetic order that is given, and can change much with that order."], "caution": "The crystal's structure or ground state is in some doubt; see the notes after the results.", "structure": {"cell": {"a": 4.33, "c": 14.26}, "sites": [["La", "2a", 0, 0, 0], ["Mg", "4d", 0, 0.5, 0.25], ["Sb", "4e", 0, 0, 0.3822]], "relaxed_in": "r²SCAN+rVV10", "starting_structure": "a calculated one from the Alexandria database"}, "values": {"plasma_frequency_eV": 2.7, "rms_fermi_velocity_1e5_m_per_s": 4.85, "resistivity_times_mean_free_path_1e-16_ohm_m2": 33.8, "lowest_plasma_frequency_eV": 2.15, "highest_plasma_frequency_eV": 3.56, "resistivity_times_mean_free_path_along_best_axis_1e-16_ohm_m2": 20.9, "resistivity_times_mean_free_path_along_worst_axis_1e-16_ohm_m2": 48.7}, "ground_state": {"method": "r²SCAN+rVV10", "program": "dft", "energy_above_hull_meV_per_atom": 105, "magnetic_order": "antiferromagnetic", "kind_of_order_is_decided_in_this_method": false}, "notes_on_the_results": {"notes": ["The plasma frequency is 2.15 eV in the ab plane and 3.56 along c, with a root mean square of 2.70. On their own k-mesh, these sums have 0.32 states per eV and atom at the Fermi level.", "The resistivity times λ is 48.7 × 10⁻¹⁶ Ω m² in the ab plane and 20.9 along c, with a harmonic mean of 33.8.", "The remaining notes are on the crystal's structure and ground state.", "Another structure of this formula, one from Alexandria in space group P-3m1, lies 105 meV per atom below the crystal.", "The magnetic order is undecided, since the lowest states are too close to rank with confidence. Only some starts reach its moments, and DFT often gives such a metal moments that the real one lacks, so this one's may not be real."]}, "run_times": {"this_property": ["r²SCAN+rVV10 single point with band energies, 5 runs (10 atoms, 392 k-points, spin-polarised): from 15 s (bands at 44 k-points) to 52 s (bands at 320 k-points) on 16 vCPUs, summing to 2.6 min.", "BoltzTraP2, band interpolation and Boltzmann transport, 3 runs (10 atoms, 8 bands): from 3 s (44 irreducible k-points) to 4 s (216 irreducible k-points) on 4 vCPUs (AMD EPYC), summing to 11 s.", "Together these used 43 vCPU-minutes."]}}